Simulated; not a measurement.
{"fragment": "CF3CO", "formula": "C2OF3", "face": "Ir(111)", "about": "Part of a network of reactions for the thermal atomic layer deposition of Ir on itself. The slab was cut from the crystal at rev-vdW-DF2's lattice (a = 3.859 Å), and is 11.1 Å thick, with its lowest 67% of atoms held. In rev-vdW-DF2's tests of this slab with Cl, CO and an adatom, a finer k-mesh than the energies' moved an energy of adsorption by up to 0.02 eV (1.0%), a wider cell (where the site was the same) by 0.05 eV (2.3%), and more held layers by 0.06 eV (2.9%), where the percentages are of those energies' mean size.", "method": "Plane-wave PAW DFT. rev-vdW-DF2 made the structures and vibrations, from starts that learned potentials proposed, and r²SCAN+rVV10, optB88-vdW and RPBE are single points on those structures. optB88-vdW is close kin to rev-vdW-DF2, so their agreement shows little, and RPBE has no dispersion, so it binds large fragments too weakly. A star marks what is adsorbed. Each fragment is alone in its cell on a clean face, where a film that grows is crowded and rough. Energies are electronic, with no zero-point energy unless they say so. The slab is Ir96, with its lowest 64 atoms held, in a cell of 1.03 nm² by 27.5 Å, with a dipole correction. Its k-mesh is 2×2 shifted for structures and 3×3 shifted for energies, which are extrapolated from a Gaussian smearing of 0.2 eV. Each energy had a search for lower electronic states. rev-vdW-DF2's also tested for a magnet, and the other methods have spin only where it found one. Free molecules and solids were relaxed in rev-vdW-DF2 too, in cells and meshes of their own, and each method has one cutoff for them and the slab. Atoms count as bonded within 1.22 times the sum of their covalent radii plus 0.1 Å, and hollows of different stacking aren't told apart. Wavenumbers are with the slab held still, so by the reduced mass the stretch of a bond to one of its atoms is too low, by up to about half where that atom is much the lighter.", "search": "The learned potential PET-MAD relaxed 112 starts, which were made by docking it at random sites. It then tried 96 changes to the lowest. Another learned potential relaxed 144 more starts. DFT relaxed 5 of the proposed structures.", "known_errors": ["Against 9 binding energies of H, O and small molecules on Ru, Rh and Ir, derived from measurements, the mean absolute error was 0.33 eV (29% of the mean size) in rev-vdW-DF2, 0.49 (43%) in r²SCAN+rVV10, 0.33 (29%) in optB88-vdW and 0.29 (25%) in RPBE. In rev-vdW-DF2, all of them were too strong. RPBE's error is mostly that of NH₃ and two alkanes, which it binds too weakly or not at all. In rev-vdW-DF2, 7 differences between them of over 0.2 eV (0.61 on average) were 25% off, and 100% had the right sign. So rev-vdW-DF2 missed our pass mark (0.2 eV and 25%, with differences under 50% off and 85% right in sign). Trends between faces are barely tested. No measured case had a halogen, a precursor or a large ligand, or was on Mo or a compound.", "A random 75 early fragments were searched again, about three times as hard and from another seed. In rev-vdW-DF2 that found a state over 0.1 eV lower (3% of a mean formation energy) in 6 of them, by at most 0.8 eV. The larger ones among them had had about 50 to 65 starts on PET-MAD, where later ones have 112."], "first_starts_that_became_something_else_on_PET-MAD": {"CF2CO* + F*": 1}, "formation_energy_eV": {"reaction": "H2O(g) + 2 CH4(g) + 3 HF(g) → CF3CO* + 6.5 H2(g)", "rev-vdW-DF2": 3.64, "r²SCAN+rVV10": 3.71, "optB88-vdW": 3.49, "RPBE": 4.97, "range": "1.48 eV, 37% of their mean size (0.22 eV without RPBE)", "signs": "agree"}, "in_rev-vdW-DF2": {"bonded": "O to 1 Ir; C to 1 Ir", "bonds_to_the_slab_Å": {"O1–Ir(s)": [2.16], "C2–Ir(s)": [1.96]}, "own_bonds_Å": {"O1–C2": 1.26, "C2–C3": 1.55, "C3–F4": 1.34, "C3–F5": 1.35, "C3–F6": 1.35}, "bader_charge_e": -0.38, "bader_charges_e": {"O1": -1.01, "C2": 0.7, "C3": 1.79, "F4": -0.61, "F5": -0.63, "F6": -0.63}, "work_function_eV": {"clean": 5.75, "with_it": 5.9}, "d_band_centre_of_the_bonded_atoms_when_clean_eV": -2.13, "largest_move_of_a_slab_atom_Å": 0.17, "wavenumbers_cm-1": "4 28 69 145 154 246 257 422 447 477 549 618 709 910 1084 1122 1177 1391", "poses_and_their_eV_above_it_on_the_structures_mesh": [["O to 1 Ir; C to 1 Ir", 0.0], ["O to 1 Ir; C to 1 Ir", 0.02], ["O to 1 Ir; C to 2 Ir", 0.04]], "structure_Å": "O1 0.00 0.00 2.10; C2 -1.26 -0.01 1.96; C3 -2.08 0.01 3.28; F4 -1.29 0.02 4.36; F5 -2.86 -1.09 3.34; F6 -2.87 1.09 3.32; Ir(s) 0.70 0.00 0.06; Ir(s) -2.04 -0.01 0.17"}, "run_times": ["a search for a fragment's poses with the learned potential PET-MAD (102 atoms): 663 s on 16 vCPUs (Intel Xeon).", "relaxations with a learned potential, and not DFT (102 atoms): 23 s on one shared H100.", "rev-vdW-DF2 relaxation of a slab, 6 runs (96 to 102 atoms): 58 to 400 s each on 16 vCPUs (AMD EPYC, Intel Xeon).", "rev-vdW-DF2 single point on a slab, with a search for lower electronic states, 3 runs (96 to 102 atoms): 30 to 868 s each on 16 vCPUs (AMD EPYC, Intel Xeon).", "r²SCAN+rVV10 single point on a slab, with a search for lower electronic states, 2 runs (96 to 102 atoms): 206 to 282 s each on 16 vCPUs (AMD EPYC).", "optB88-vdW single point on a slab, with a search for lower electronic states, 2 runs (96 to 102 atoms): 52 to 87 s each on 16 vCPUs (AMD EPYC).", "RPBE single point on a slab, with a search for lower electronic states, 2 runs (96 to 102 atoms): 39 to 139 s each on 16 vCPUs (AMD EPYC, Intel Xeon).", "rev-vdW-DF2 force constants of an adsorbate by finite differences in the DFT code (102 atoms): 1,911 s on 16 vCPUs (Intel Xeon)."]}